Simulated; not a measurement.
{"formula": "CaCu", "space_group": "Pnma", "property": "electric field gradients and quadrupole couplings", "method": {"name": "r²SCAN", "program": "dft", "known_error": "In our tests on 74 crystals, 83 quadrupole couplings of various elements lay typically 10% from the measured ones, and within 25% four times in five, though small ones can be far off."}, "notes": ["The gradients are for atoms at rest. Vzz is the tensor's principal value of largest size. A coupling is the size of eQVzz/h, for the isotope's tabulated quadrupole moment Q (Stone, IAEA, INDC(NDS)-0833, 2021). A site's number counts its element's sites in the structure's order."], "caution": "Some of these results are doubtful; see the notes after them.", "structure": {"cell": {"a": 38.776, "b": 4.211, "c": 5.777}, "sites": [["Ca", "4c", 0.0358, 0.25, 0.1236], ["Ca", "4c", 0.1359, 0.25, 0.3773], ["Ca", "4c", 0.2358, 0.25, 0.6362], ["Ca", "4c", 0.336, 0.25, 0.3831], ["Ca", "4c", 0.436, 0.25, 0.1239], ["Cu", "4c", 0.0057, 0.25, 0.6002], ["Cu", "4c", 0.1058, 0.25, 0.9006], ["Cu", "4c", 0.2058, 0.25, 0.1583], ["Cu", "4c", 0.3057, 0.25, 0.8593], ["Cu", "4c", 0.4057, 0.25, 0.6014]], "relaxed_in": "r²SCAN", "starting_structure": "a calculated one from the Materials Project"}, "values": {"sites": {"Ca1": {"Vzz_1e21_V_per_m2": -1.88, "asymmetry": 0.54, "isotope": "43Ca", "quadrupole_coupling_size_MHz": 1.86, "highest_NQR_line_MHz": 0.385}, "Ca2": {"Vzz_1e21_V_per_m2": -0.92, "asymmetry": 0.27, "isotope": "43Ca", "quadrupole_coupling_size_MHz": 0.905, "highest_NQR_line_MHz": 0.193}, "Ca3": {"Vzz_1e21_V_per_m2": -1.88, "asymmetry": 0.6, "isotope": "43Ca", "quadrupole_coupling_size_MHz": 1.85, "highest_NQR_line_MHz": 0.381}, "Ca4": {"Vzz_1e21_V_per_m2": -0.9, "asymmetry": 0.38, "isotope": "43Ca", "quadrupole_coupling_size_MHz": 0.883, "highest_NQR_line_MHz": 0.186}, "Ca5": {"Vzz_1e21_V_per_m2": -1.96, "asymmetry": 0.62, "isotope": "43Ca", "quadrupole_coupling_size_MHz": 1.94, "highest_NQR_line_MHz": 0.398}, "Cu1": {"Vzz_1e21_V_per_m2": -2.95, "asymmetry": 0.92, "Vzz_axis": "along b", "isotope": "63Cu", "quadrupole_coupling_size_MHz": 15.7, "highest_NQR_line_MHz": 8.9}, "Cu2": {"Vzz_1e21_V_per_m2": -3.03, "asymmetry": 0.99, "isotope": "63Cu", "quadrupole_coupling_size_MHz": 16.1, "highest_NQR_line_MHz": 9.28}, "Cu3": {"Vzz_1e21_V_per_m2": -2.96, "asymmetry": 0.96, "Vzz_axis": "along b", "isotope": "63Cu", "quadrupole_coupling_size_MHz": 15.8, "highest_NQR_line_MHz": 9.0}, "Cu4": {"Vzz_1e21_V_per_m2": -2.99, "asymmetry": 0.99, "isotope": "63Cu", "quadrupole_coupling_size_MHz": 15.9, "highest_NQR_line_MHz": 9.14}, "Cu5": {"Vzz_1e21_V_per_m2": -3.04, "asymmetry": 0.99, "isotope": "63Cu", "quadrupole_coupling_size_MHz": 16.2, "highest_NQR_line_MHz": 9.32}}}, "ground_state": {"method": "r²SCAN", "program": "dft", "energy_above_hull_meV_per_atom": 0, "magnetic_order": "none"}, "notes_on_the_results": {"notes": ["At Cu1, a coarser mesh of k-points changes the gradient by 7%.", "By Löwdin's projections, Cu2's d orbitals hold 9.79 electrons, and dxy + dx²−y² − (dxz + dyz)/2 − dz² is +0.01, with z along the axis of Vzz; Cu4's d orbitals hold 9.79 electrons, and dxy + dx²−y² − (dxz + dyz)/2 − dz² is +0.01, with z along the axis of Vzz; Cu5's d orbitals hold 9.79 electrons, and dxy + dx²−y² − (dxz + dyz)/2 − dz² is +0.01, with z along the axis of Vzz. These counts move charge from anions to cations, so they compare only between sites with like neighbours, and to about 0.03 electron. A positive imbalance makes Vzz more positive, but uneven p orbitals, which aren't counted, often outweigh it.", "At Ca1, Ca2, Ca3, Ca4 and Ca5, a coarser mesh of k-points may change the gradient by up to a quarter, or by 0.04 × 10²¹ V/m² where it is small.", "Where the asymmetry is near 1, Vzz's sign and axis say little."]}, "run_times": {"this_property": ["r²SCAN single point with electric field gradients, 2 runs (40 atoms): 56 s (60 k-points) and 2.0 min (108 k-points) on 16 vCPUs (AMD EPYC).", "r²SCAN single point (40 atoms, 96 k-points): 1.9 min on 16 vCPUs (AMD EPYC).", "Together these used 78 vCPU-minutes."]}}